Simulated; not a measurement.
{"formula": "HC(NH2)2SnI3", "space_group": "Amm2", "property": "infrared spectrum", "method": {"name": "r²SCAN, from the harmonic vibrations at Γ and the Born charges", "program": "dft", "known_error": "In our tests of r²SCAN on 200 measured infrared and Raman lines of 41 crystals, half of the frequencies were within 1.6% and nine in ten within 7%, soft ones worst, but no intensity was compared with a measurement."}, "notes": ["By symmetry, the optical modes are 4A2, seen in Raman spectra alone; and 11A1 + 10B1 + 8B2, seen in both Raman and infrared spectra.", "Only a few kinds of bond are examined in naming a mode's motion, so it may also stretch others.", "The lines are at their harmonic, transverse frequencies, and a negative one is imaginary. Stability away from Γ wasn't calculated. Intensities are areas, averaged over directions and for a mole of the formula as it's written. A relative one has the largest as 100, and is null where symmetry forbids the line. Brackets give the direction of the field that is absorbed. Only the main shares of the kinetic energy are given.", "Harmonic stretches of bonds to H lie several per cent above the real ones.", "The values leave out spin–orbit coupling.", "The remaining notes are on the crystal's structure and ground state.", "With spin–orbit coupling a gap in r²SCAN is usually too narrow, so it needn't be nearer the real one than the gap without."], "caution": "Some of these results are doubtful; see the notes after them.", "values": {"infrared_active_lines": 29, "strongest_line_cm-1": null, "as_calculated_for_the_unstable_structure": {"strongest_line_cm-1": 461, "its_intensity_km_per_mol": 1258, "total_intensity_km_per_mol": 5714, "highest_polar_longitudinal_frequency_cm-1": 3633, "lines": [{"frequency_cm-1": -147, "symmetry": "A2", "relative_intensity": null, "raman_active": true, "kinetic_energy": "N 56%, H 44%", "motion": "turns HC(NH₂)₂ groups"}, {"frequency_cm-1": -77, "symmetry": "B1 (∥ a)", "relative_intensity": 38, "raman_active": true, "kinetic_energy": "Sn 59%, I 40%", "motion": "stretches Sn–I"}, {"frequency_cm-1": -38, "symmetry": "B2 (∥ b)", "relative_intensity": 26, "raman_active": true, "kinetic_energy": "C 37%, H 23%, I 18%"}, {"frequency_cm-1": -4, "symmetry": "B1 (∥ a)", "relative_intensity": 0, "raman_active": true, "kinetic_energy": "N 62%, H 27%", "motion": "turns HC(NH₂)₂ groups"}, {"frequency_cm-1": 31, "symmetry": "A1 (∥ c)", "relative_intensity": 0, "raman_active": true, "kinetic_energy": "I 91%"}, {"frequency_cm-1": 32, "symmetry": "B2 (∥ b)", "relative_intensity": 0, "raman_active": true, "kinetic_energy": "I 85%"}, {"frequency_cm-1": 40, "symmetry": "B2 (∥ b)", "relative_intensity": 0, "raman_active": true, "kinetic_energy": "I 77%, Sn 19%"}, {"frequency_cm-1": 41, "symmetry": "A2", "relative_intensity": null, "raman_active": true, "kinetic_energy": "I 100%"}, {"frequency_cm-1": 46, "symmetry": "B1 (∥ a)", "relative_intensity": 0, "raman_active": true, "kinetic_energy": "I 67%, Sn 17%"}, {"frequency_cm-1": 51, "symmetry": "A1 (∥ c)", "relative_intensity": 0, "raman_active": true, "kinetic_energy": "I 60%, Sn 34%"}, {"frequency_cm-1": 58, "symmetry": "B2 (∥ b)", "relative_intensity": 11, "raman_active": true, "kinetic_energy": "I 41%, Sn 37%", "motion": "stretches Sn–I"}, {"frequency_cm-1": 66, "symmetry": "A1 (∥ c)", "relative_intensity": 30, "raman_active": true, "kinetic_energy": "I 56%, Sn 44%", "motion": "stretches Sn–I"}, {"frequency_cm-1": 80, "symmetry": "B1 (∥ a)", "relative_intensity": 2, "raman_active": true, "kinetic_energy": "N 53%, C 22%, I 16%", "motion": "shifts HC(NH₂)₂ groups"}, {"frequency_cm-1": 95, "symmetry": "A1 (∥ c)", "relative_intensity": 3, "raman_active": true, "kinetic_energy": "N 48%, I 24%, C 20%", "motion": "shifts HC(NH₂)₂ groups"}, {"frequency_cm-1": 111, "symmetry": "B2 (∥ b)", "relative_intensity": 5, "raman_active": true, "kinetic_energy": "H 47%, N 35%", "motion": "turns HC(NH₂)₂ groups"}, {"frequency_cm-1": 402, "symmetry": "A2", "relative_intensity": null, "raman_active": true, "kinetic_energy": "H 59%, N 41%", "motion": "bends HC(NH₂)₂ groups"}, {"frequency_cm-1": 461, "symmetry": "B2 (∥ b)", "relative_intensity": 100, "raman_active": true, "kinetic_energy": "H 83%, N 17%", "motion": "bends HC(NH₂)₂ groups"}, {"frequency_cm-1": 524, "symmetry": "A1 (∥ c)", "relative_intensity": 0, "raman_active": true, "kinetic_energy": "H 46%, N 32%, C 22%", "motion": "bends HC(NH₂)₂ groups"}, {"frequency_cm-1": 559, "symmetry": "A2", "relative_intensity": null, "raman_active": true, "kinetic_energy": "H 96%", "motion": "bends HC(NH₂)₂ groups"}, {"frequency_cm-1": 708, "symmetry": "B2 (∥ b)", "relative_intensity": 0, "raman_active": true, "kinetic_energy": "H 58%, C 29%", "motion": "bends HC(NH₂)₂ groups"}, {"frequency_cm-1": 1039, "symmetry": "B1 (∥ a)", "relative_intensity": 3, "raman_active": true, "kinetic_energy": "H 87%", "motion": "bends HC(NH₂)₂ groups"}, {"frequency_cm-1": 1067, "symmetry": "B2 (∥ b)", "relative_intensity": 2, "raman_active": true, "kinetic_energy": "H 81%, C 18%", "motion": "bends HC(NH₂)₂ groups"}, {"frequency_cm-1": 1161, "symmetry": "A1 (∥ c)", "relative_intensity": 0, "raman_active": true, "kinetic_energy": "N 52%, H 47%", "motion": "bends HC(NH₂)₂ groups"}, {"frequency_cm-1": 1369, "symmetry": "B1 (∥ a)", "relative_intensity": 11, "raman_active": true, "kinetic_energy": "H 82%, N 16%", "motion": "bends HC(NH₂)₂ groups"}, {"frequency_cm-1": 1416, "symmetry": "A1 (∥ c)", "relative_intensity": 0, "raman_active": true, "kinetic_energy": "H 40%, C 38%, N 21%", "motion": "bends HC(NH₂)₂ groups"}, {"frequency_cm-1": 1578, "symmetry": "B1 (∥ a)", "relative_intensity": 1, "raman_active": true, "kinetic_energy": "H 89%", "motion": "bends HC(NH₂)₂ groups"}, {"frequency_cm-1": 1660, "symmetry": "A1 (∥ c)", "relative_intensity": 7, "raman_active": true, "kinetic_energy": "H 79%, N 18%", "motion": "bends HC(NH₂)₂ groups"}, {"frequency_cm-1": 1751, "symmetry": "B1 (∥ a)", "relative_intensity": 72, "raman_active": true, "kinetic_energy": "C 57%, N 28%, H 15%", "motion": "stretches C–N antisymmetrically"}, {"frequency_cm-1": 3167, "symmetry": "A1 (∥ c)", "relative_intensity": 3, "raman_active": true, "kinetic_energy": "H 91%", "motion": "stretches C–H"}, {"frequency_cm-1": 3483, "symmetry": "B1 (∥ a)", "relative_intensity": 38, "raman_active": true, "kinetic_energy": "H 96%", "motion": "stretches N–H symmetrically"}, {"frequency_cm-1": 3508, "symmetry": "A1 (∥ c)", "relative_intensity": 11, "raman_active": true, "kinetic_energy": "H 95%", "motion": "stretches N–H symmetrically"}, {"frequency_cm-1": 3623, "symmetry": "B1 (∥ a)", "relative_intensity": 23, "raman_active": true, "kinetic_energy": "H 91%", "motion": "stretches N–H antisymmetrically"}, {"frequency_cm-1": 3630, "symmetry": "A1 (∥ c)", "relative_intensity": 63, "raman_active": true, "kinetic_energy": "H 91%", "motion": "stretches N–H antisymmetrically"}]}}, "structure": {"cell": {"a": 6.483, "b": 8.69, "c": 9.141}, "sites": [["Sn", "2a", 0, 0, 0], ["C", "2b", 0.5, 0, 0.475], ["N", "4c", 0.3226, 0, 0.5421], ["H", "2b", 0.5, 0, 0.3562], ["H", "4c", 0.1925, 0, 0.4817], ["H", "4c", 0.3104, 0, 0.6525], ["I", "2b", 0.5, 0, -0.015], ["I", "4d", 0, 0.2431, 0.2781]], "relaxed_in": "r²SCAN", "starting_structure": "a calculated one from the Materials Project"}, "ground_state": {"method": "r²SCAN", "program": "dft", "energy_above_hull_meV_per_atom": 58, "magnetic_order": "none"}, "notes_on_the_results": {"notes": ["No line or strength counts as a value, since the structure is unstable.", "The Born charges, as means over directions and each element's atoms, are 5.18 for Sn, 1.16 for C, −1.01 for N, 0.42 for H and −2.15 for I. A line's dipole needn't follow from the mean Born charges, since their principal values run from 0.30 to 2.82 for C, from −1.80 to −0.54 for N, from 0.16 to 0.68 for H and from −5.42 to −0.54 for I.", "An imaginary frequency means that in r²SCAN the crystal would distort along that vibration. Moving the atoms along the vibration at 147i cm⁻¹ would lower the space group to C2.", "The remaining notes are on the crystal's structure and ground state.", "At its size, the gap in r²SCAN is typically 20 to 40% too narrow, by our tests, and can be under half the real one."]}, "run_times": {"this_property": ["r²SCAN DFPT Γ-point phonons, permittivity and Born charges with their ground state (12 atoms, 96 k-points, 10×10×10 k-mesh for the density and further k-points of its own for the field's response): 6.5 min on 16 vCPUs (Intel Xeon)."]}}